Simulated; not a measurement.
{"formula": "AgSn5Te6", "space_group": "C2/m", "property": "plasma frequency and Fermi velocity", "method": {"name": "r²SCAN+rVV10", "program": "The DFT code and BoltzTraP2 26.3.1", "known_error": "In our tests on 28 metals, its plasma frequencies missed the measured ones by 13% in the median and were mostly too high, most of all in the magnets Fe and FeSn, at 1.7 and 2.6 times the measured."}, "notes": ["BoltzTraP2 interpolated the bands from 464 irreducible k-points. The sums over the Fermi surface are at 300 K, without spin–orbit coupling. The plasma frequency is Drude's, unscreened. All electrons are taken to have one mean free path λ, which isn't calculated. Correlations that make electrons heavier are left out."], "values": {"plasma_frequency_eV": 2.95, "rms_fermi_velocity_1e5_m_per_s": 4.9, "resistivity_times_mean_free_path_1e-16_ohm_m2": 30.1, "lowest_plasma_frequency_eV": 2.79, "highest_plasma_frequency_eV": 3.2, "resistivity_times_mean_free_path_along_best_axis_1e-16_ohm_m2": 25.5, "resistivity_times_mean_free_path_along_worst_axis_1e-16_ohm_m2": 34.2}, "structure": {"cell": {"a": 7.622, "b": 13.204, "c": 7.609, "beta": 109.27}, "sites": [["Ag", "2a", 0, 0, 0], ["Sn", "2d", 0, 0.5, 0.5], ["Sn", "4g", 0, 0.3367, 0], ["Sn", "4h", 0, 0.1717, 0.5], ["Te", "4i", 0.2421, 0, 0.7558], ["Te", "8j", 0.2447, 0.1636, 0.2452]], "relaxed_in": "r²SCAN+rVV10", "starting_structure": "a calculated one from the Alexandria database"}, "ground_state": {"method": "r²SCAN+rVV10", "program": "dft", "energy_above_hull_meV_per_atom": 13, "magnetic_order": "none"}, "notes_on_the_results": {"notes": ["The plasma frequency is 3.20 eV at 7° from [10−1], 2.84 along b and 2.79 at 7° from [101], with a root mean square of 2.95. On their own k-mesh, these sums have 0.42 states per eV and atom at the Fermi level.", "The resistivity times λ is 25.5 × 10⁻¹⁶ Ω m² at 3° from [10−1], 32.1 along b and 34.2 at 3° from [101], with a harmonic mean of 30.1."]}, "run_times": {"this_property": ["r²SCAN+rVV10 single point with band energies, 5 runs (12 atoms, 5×5×5 k-mesh): from 14 s (bands at 68 k-points) to 41 s (bands at 320 k-points) on 16 vCPUs, summing to 2.2 min.", "BoltzTraP2, band interpolation and Boltzmann transport, 3 runs (12 atoms, 4 bands): from 4 s (68 irreducible k-points) to 7 s (464 irreducible k-points) on 4 vCPUs (Intel Xeon), summing to 15 s.", "Together these used 36 vCPU-minutes."]}}